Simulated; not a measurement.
{"formula": "LiOH", "space_group": "P4/nmm", "property": "relaxed structure and ground state", "method": {"name": "optB86b-vdW", "program": "VASP 6.6.1", "in_general": "The crystal is relaxed with density functional theory in VASP, a plane-wave PAW code, using optB86b-vdW, a nonlocal van der Waals functional, with spin. DFT starts from a learned potential's guess (PET-MAD or PET-OMat) where that lies near the starting structure, and from the starting structure too where the guess goes far. A few collinear magnetic orders are tried wherever a moment survives, and the relaxation keeps the starting symmetry unless such an order lowers it. All this is at 0 K, for perfectly ordered crystals, without zero-point energy, spin–orbit coupling or a Hubbard U. VASP gives the energies, forces and stresses, and our own optimiser moves the atoms and the cell, with the stress corrected for the finite cutoff."}, "structure": {"origin_choice": 2, "cell": {"a": 3.536, "c": 4.268}, "sites": [["Li", "2a", 0.75, 0.25, 0], ["O", "2c", 0.25, 0.25, 0.1994], ["H", "2c", 0.25, 0.25, 0.4268]], "relaxed_in": "optB86b-vdW", "starting_structure": "a measured one from the Crystallography Open Database", "before_relaxation": {"space_group": "P4/nmm", "origin_choice": 2, "cell": {"a": 3.546, "c": 4.334}, "sites": [["Li", "2a", 0.75, 0.25, 0], ["O", "2c", 0.25, 0.25, 0.1941], ["H", "2c", 0.25, 0.25, 0.4072]]}}, "values": {"volume_Å3_per_atom": 8.89, "density_g_per_cm3": 1.49, "formation_energy_eV_per_atom": -1.617, "band_gap_eV": 4.21, "least_direct_gap_eV": 4.21, "magnetic_order": "none"}, "measured": ["Measured at an unlisted temperature: a = 3.546 Å and c = 4.334 Å (Wyckoff, Crystal Structures, volume 1, 1963; COD 9008958). The relaxed volume is 2.1% smaller. In the measured cell, the relaxed fractional coordinates put every atom within 0.09 Å of its measured place."], "notes_on_the_results": {"notes": ["Relaxed LiOH: space group P4/nmm, 6 atoms in the primitive cell, 8.89 Å³ per atom, 1.49 g/cm³", "Neighbours: Li has 4 O at 1.96 Å [LiO₄, with angles of 101 and 129°]. O has 1 H at 0.97 Å and 4 Li at 1.96 Å. H has 1 O at 0.97 Å, and faces 4 O at 2.97 Å (O–H···O 123°, beyond van der Waals contact). The shortest Li–Li distance is 2.50 Å.", "The strongest bonds, judged by their lengths, form layers, and the shortest contact between those is H–H at 2.58 Å. Between atoms other than H it is O–O at 3.58 Å.", "Formation energy: −1.617 eV per atom, from bcc Li (space group Im-3m), O₂ molecules and H₂ molecules.", "Magnetism: no moments survive from a start with parallel spins.", "Band gap (optB86b-vdW): 4.21 eV, direct, at Γ."]}, "run_times": {"this_calculation": ["VASP, optB86b-vdW single point (6 atoms, 5×5×5 k-mesh, spin-polarised, light settings): 13 s on 16 vCPUs (Intel Xeon).", "The learned potential PET-OMat, finite-difference Hessian to precondition DFT's relaxation, 2 runs (6 atoms): 11 s each on 4 vCPUs (AMD EPYC).", "VASP, optB86b-vdW relaxation, 2 runs (6 atoms): 27 s (5×5×5 k-mesh, 4 steps) and 62 s (360 k-points, 3 steps) on 16 vCPUs (AMD EPYC).", "VASP, optB86b-vdW single point with band energies (6 atoms, 192 k-points, bands at 116 k-points): 27 s on 16 vCPUs (AMD EPYC).", "Together these used 36 vCPU-minutes."]}}